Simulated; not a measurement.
{"formula": "Ni14AlSb", "space_group": "P4/mmm", "property": "Mössbauer parameters", "of": {"nucleus": "121Sb"}, "method": {"name": "r²SCAN", "program": "dft", "known_error": "In our tests its isomer shifts missed 16 measured ones by 0.5 mm/s on average, and its quadrupole couplings missed 83 measured ones of various elements, three of them Sb's, by 10% in the median."}, "notes": ["The parameters are for atoms at rest. Velocities are for the γ ray of 37.13 keV. The coupling is eQVzz, for the ground level's tabulated quadrupole moment Q of −543 mb (Stone, IAEA, INDC(NDS)-0833, 2021).", "The hyperfine field rests on the calculated magnetic order, leaves out its orbital and dipolar parts, and isn't given as a value. At Sb in Pd₂MnSb it was 15% too large (Phys. Rev. C 13, OSTI 7362589).", "The isomer shift is against InSb, from the density at the nucleus by a straight line that is fitted to the measured shifts of 16 sites. In our tests that line put InSb itself at +0.47 mm/s, and not at zero. How well it ranks similar crystals hasn't been tested.", "Spin–orbit coupling is left out, which can move the gradients at and beside Sb. In our tests it moved some heavy elements' by next to nothing, and Bi's in Bi₂Se₃ by over half.", "The gradients are those of the magnetic state, whose order, uneven filling of the orbitals or slight distortion can give a site a gradient or an asymmetry that the structure's symmetry forbids.", "The remaining notes are on the crystal's structure and ground state.", "r²SCAN can give a metal moments that are too large, or that the real one lacks, and can choose the wrong order."], "caution": "The crystal's structure or ground state is in some doubt; see the notes after the results.", "values": {"sites": {"Sb": {"isomer_shift_mm_per_s": 3.41, "quadrupole_coupling_mm_per_s": -1.02, "Vzz_1e21_V_per_m2": 2.33, "asymmetry": 0, "Vzz_axis": "along c", "contact_hyperfine_field_T": null}}}, "structure": {"cell": {"a": 5.036, "c": 7.056}, "sites": [["Ni", "1a", 0, 0, 0], ["Ni", "1c", 0.5, 0.5, 0], ["Ni", "2e", 0, 0.5, 0.5], ["Ni", "2f", 0, 0.5, 0], ["Ni", "8r", 0.2459, 0.2459, 0.2389], ["Al", "1b", 0, 0, 0.5], ["Sb", "1d", 0.5, 0.5, 0.5]], "relaxed_in": "r²SCAN", "starting_structure": "a calculated one from the Alexandria database"}, "ground_state": {"method": "r²SCAN", "program": "dft", "energy_above_hull_meV_per_atom": 45, "magnetic_order": "ferromagnetic", "kind_of_order_is_decided_in_this_method": false}, "notes_on_the_results": {"notes": ["At Sb the calculation gives a contact hyperfine field of +24.5 T, counted as positive along the crystal's net spin moment.", "By Löwdin's projections, Sb's valence shell holds 1.56 s and 3.62 p electrons, of which the p orbital along the axis of Vzz holds 1.22 electrons, and the two across it 1.20 each on average. These counts move charge from anions to cations, so they compare only between sites with like neighbours, and to about 0.03 electron. In our tests an imbalance of under 0.2 electron followed the gradient poorly. In a few test crystals an s electron was worth about −19 mm/s of shift, and a p electron +1.", "The remaining notes are on the crystal's structure and ground state.", "The magnetic order is undecided, since the lowest states are too close to rank with confidence."]}, "run_times": {"this_property": ["r²SCAN single point with electric field gradients, 2 runs (16 atoms, spin-polarised): 54 s (490 k-points) and 74 s (972 k-points) on 16 vCPUs (AMD EPYC).", "r²SCAN single point (16 atoms, 1,176 k-points, spin-polarised): 1.9 min on 16 vCPUs (AMD EPYC).", "Together these used 65 vCPU-minutes."]}}